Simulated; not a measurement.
{"formula": "Ag2TeO3", "space_group": "C2/m", "property": "relaxed structure and formation energy", "method": {"name": "r²SCAN+rVV10", "program": "our DFT code", "known_error": "On layered crystals in our tests, it missed measured formation enthalpies by 0.08 eV per atom and volumes by 1.9% on average. Its competing phases and elements may have used any of our builds. Put on one zero, their energies agreed within 0.13 meV per atom in nine of ten, but about one magnetic run in fifty ended in another state."}, "notes": ["The values with spin–orbit coupling rest on a further run, with no atom moved. All the others leave it out. In our tests on six compounds, our DFT code and VASP differed by 0.01 eV per atom on average in the coupling's effect on the formation energy.", "The hull is built from a list of measured and predicted phases of these elements, in the same method. Most of those were relaxed by a learned potential and then loosely by DFT, which in a few left the potential's cell as it was.", "In our tests the cohesive energies of 22 transition metals missed by 0.4 eV per atom on average, and a compound carries its elements' errors in proportion.", "A label such as O1 counts that element's sites, in the structure's order.", "The formation energy is relative to fcc Ag, trigonal Te and O₂ molecules.", "r²SCAN+rVV10 puts Cu's and Ag's filled d levels too high, so such a compound's gap is typically 0.8 to 1.5 eV too narrow, and can close."], "values": {"formation_energy_eV_per_atom": -0.617, "energy_above_hull_meV_per_atom": 99, "cohesive_energy_eV_per_atom": 3.51, "band_gap_eV": 2.06, "gap_is_direct": false, "least_direct_gap_eV": 2.2, "density_g_per_cm3": 5.88, "volume_Å3_per_atom": 18.43, "magnetic_order": "none", "formation_energy_with_spin_orbit_eV_per_atom": -0.606, "band_gap_with_spin_orbit_eV": 2.04, "least_direct_gap_with_spin_orbit_eV": 2.14, "dimensions_of_bonding": 2, "is_polar": false, "nearest_neighbours_Å": {"Te–O": 1.87, "Ag–O": 2.33}, "neighbours": {"Ag": "4 O (2 at 2.33, 1 at 2.41 and 1 at 2.43 Å) and 3 Ag (1 at 2.77, 1 at 2.82 and 1 at 2.91 Å) [AgO₄, with angles of 86 to 144°]", "Te": "3 O (1 at 1.87 and 2 at 1.88 Å) [TeO₃ trigonal pyramid]", "O1": "1 Te at 1.87 Å and 2 Ag at 2.33 Å", "O2": "1 Te at 1.88 Å and 3 Ag (1 at 2.33, 1 at 2.41 and 1 at 2.43 Å)"}, "lowest_mixture_of_other_formulas": [{"formula": "Ag2Te4O11", "space_group": "P-1", "share_of_atoms": 0.457, "formation_energy_eV_per_atom": -0.948, "structure_is_from": "the Materials Project"}, {"formula": "Ag13O6Te", "space_group": "Fm-3c", "share_of_atoms": 0.43, "formation_energy_eV_per_atom": -0.361, "structure_is_by_analogy": true}, {"formula": "TeO2", "space_group": "P4_32_12", "share_of_atoms": 0.113, "formation_energy_eV_per_atom": -1.121, "structure_is_from": "the Materials Project"}], "energy_above_that_mixture_meV_per_atom": 99}, "measured": ["Measured on Ag2TeO3 (P21/c): volume 15.13 Å³/atom (diffraction)."], "structure": {"cell": {"a": 5.361, "b": 10.263, "c": 8.049, "beta": 92.75}, "sites": [["Ag", "8j", 0.2204, 0.1352, 0.1027], ["Te", "4i", 0.2634, 0, 0.6803], ["O", "4i", 0.0842, 0, 0.312], ["O", "8j", 0.1666, 0.3613, 0.1726]], "relaxed_in": "r²SCAN+rVV10", "before_relaxation": {"source": "a calculated one from the Open Quantum Materials Database", "space_group": "C2/m", "cell": {"a": 5.298, "b": 10.361, "c": 7.87, "beta": 91.86}, "sites": [["Ag", "8j", 0.2233, 0.1354, 0.1068], ["Te", "4i", 0.2642, 0, 0.667], ["O", "4i", 0.0932, 0, 0.3264], ["O", "8j", 0.1734, 0.3601, 0.1814]]}}, "notes_on_the_results": {"notes": ["DFT reaches this structure both by itself and after a learned potential has taken the relaxation's first steps. No distortion of lower symmetry was looked for, except any that an order of spins or orbitals brings, so the crystal may be unstable against one.", "Through its 4 O, Ag shares edges with 2 Ag, and corners with 3 Ag (Ag–O–Ag 73 to 95°) and 4 Te. Through its 3 O, Te shares corners with 8 Ag.", "The strongest bonds, judged by their lengths, form layers, and the shortest contact between those is Te–O at 3.07 Å.", "Another structure of this formula, a measured one (COD 1509697) in space group P2_1/c, lies 57 meV per atom below the crystal. That structure has a formation energy of −0.674 eV per atom and 14.7 Å³ per atom, and is listed with 24 atoms in its primitive cell. On its own mesh of k-points, that structure's gap is 2.0 eV in r²SCAN+rVV10.", "No moments survive from a start with parallel spins.", "The band gap is indirect, from a point near k = (0.56, 0, −0.1) to a point near k = (0.15, 0, 0.36). The least direct gap lies at a point near k = (0.15, 0, 0.36). Here k is in the reciprocal axes of the conventional cell."]}, "run_times": {"relaxation_and_ground_state": ["The learned potential PET-MAD, first guess at the structure, which DFT may not use (12 atoms): 14 s on 4 vCPUs (AMD EPYC).", "Our DFT code, r²SCAN+rVV10 single point, 3 runs (12 atoms): from 7 s (24 k-points) to 15 s (45 k-points, spin-polarised) on 4 vCPUs (AMD EPYC), summing to 36 s.", "Our DFT code, r²SCAN+rVV10 relaxation, 2 runs (12 atoms): 12 s (45 k-points, 10 steps) and 12 s (196 k-points, 2 steps) on 16 vCPUs (AMD EPYC).", "Our DFT code, r²SCAN+rVV10 relaxation (12 atoms, 30 k-points, 7 steps): 16 s on 4 vCPUs (AMD EPYC).", "Our DFT code, r²SCAN+rVV10 single point with band energies (12 atoms, 45 k-points, bands at 110 k-points): 8 s on 16 vCPUs (AMD EPYC).", "Our DFT code, r²SCAN+rVV10 single point with band energies, 2 runs (12 atoms, 45 k-points): 11 s (bands at 17 k-points) and 12 s (bands at 28 k-points) on 4 vCPUs (AMD EPYC).", "Our DFT code, r²SCAN+rVV10+SOC single point with band energies (12 atoms, 24 k-points, bands at 13 k-points): 6 s on 16 vCPUs (AMD EPYC).", "Together these used 16 vCPU-minutes."]}}